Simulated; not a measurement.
{"formula": "RbZnBe3F9", "space_group": "P-6c2", "property": "point defect", "of": {"defect": "F vacancy", "site": ["F", "12l", 0.0817, 0.4213, 0.1192]}, "method": {"name": "HSE06 supercell at one k-point, with the atoms held where r²SCAN left them after a search in PBEsol, and corrected for its size", "program": "VASP 6.6.1, with our DFT code for the band gap and the permittivities, and pydefect 0.10.1 for the correction", "known_error": "Seven anion vacancies' levels were 0.5 eV from measured ones on average."}, "notes": ["The remaining notes are on the crystal's structure and ground state.", "The gap of a halide in r²SCAN is typically 25 to 35% too narrow, by our tests."], "caution": "Some of these results are doubtful; see the notes after them.", "values": {"host_band_gap_eV": 8.8, "stable_charges": [1, 0, -1], "transition_levels": [{"charges": "+1/0", "above_valence_band_eV": 6.42, "below_conduction_band_eV": 2.38}, {"charges": "0/-1", "above_valence_band_eV": 6.48, "below_conduction_band_eV": 2.32}]}, "structure": {"cell": {"a": 6.675, "c": 9.674}, "sites": [["Rb", "2a", 0, 0, 0], ["Zn", "2c", "1/3", "2/3", 0], ["Be", "6k", 0.4561, 0.0559, 0.25], ["F", "6k", 0.4249, 0.2766, 0.25], ["F", "12l", 0.0817, 0.4213, 0.1192]], "relaxed_in": "r²SCAN", "starting_structure": "a calculated one from the Materials Project"}, "ground_state": {"method": "r²SCAN", "program": "our DFT code", "energy_above_hull_meV_per_atom": 0, "magnetic_order": "none"}, "notes_on_the_results": {"notes": ["Charges from +1 to −1 were calculated, in a supercell of 84 atoms whose images lie 9.7 Å apart. There, at one mean-value k-point, away from Γ, VASP relaxed six defect structures with PBEsol, and then, with r²SCAN, the best at each charge that the defect held. A relaxation stops, often at its first step in the second functional, once it is predicted to gain under 4 meV more in the first or 8 meV in the second, and that gain is counted. One that runs out of steps may have up to 50 meV left. The size correction (after Kumagai and Oba) uses a static permittivity of 4.3 to 5.1 by axis. Of two sites it is on the one that is lowest at a charge of +1, by 0.26 eV in PBEsol. Its other charges were started only there, and on another site its levels may differ.", "VASP then ran HSE06 on three of the defect's structures and on the perfect cell, with the atoms held. Those are the states that were stable in r²SCAN or might become so, and the hybrid hasn't tested any other charge. The valence-band top is the perfect cell's highest level, moved by r²SCAN's step from its k-point to the true top, and the gap of 8.8 eV is HSE06's by our DFT code.", "As the Fermi level rises through the gap, the defect's charge goes from +1 to 0, then −1. (+1/0) lies 6.42 eV above the valence-band top and 2.38 eV below the conduction-band bottom. (0/−1) lies 6.48 eV above the valence-band top and 2.32 eV below the conduction-band bottom.", "Counting from the valence-band top, the study from r²SCAN's energies, in the same gap, has (+1/0) at 6.32 eV; (0/−1) at 6.48 eV.", "At a charge of +1, its nearest Be (at first 1.53 Å away) moves about 0.5 Å outwards. At a charge of 0, with one unpaired electron and 67% of the atoms' spin on one Zn and one Be, its nearest Be (at first 1.53 Å away) moves about 0.05 Å inwards. At a charge of −1, its nearest Be (at first 1.53 Å away) moves about 0.1 Å inwards.", "The charge 0 is stable by only 0.03 eV, which is within this method's error, so it may not be stable at all. HSE06 often makes so wide a gap too narrow, by a few tenths of an eV or, in the widest, by over 2 eV, so levels may lie further from one edge or both than is given, and one just inside the true gap may be missed."]}, "run_times": {"this_property": ["Our DFT code, r²SCAN single point (28 atoms, 48 k-points): 18 s on 4 vCPUs (Intel Xeon).", "Our DFT code, HSE06 single point with band energies (28 atoms, 18 k-points, bands at 1 k-point): 59 s on 16 vCPUs (Intel Xeon).", "Our DFT code, r²SCAN single point with band energies (28 atoms, 75 k-points, bands at 4 k-points): 26 s on 4 vCPUs (Intel Xeon).", "Our DFT code, r²SCAN DFPT Γ-point phonons, permittivity and Born charges with their ground state (28 atoms, 48 k-points, further k-points of its own for the field's response): 1.8 min on 16 vCPUs (Intel Xeon).", "pydefect, finite-size charge corrections, 7 runs: 2 to 3 s each on 4 vCPUs, summing to 17 s.", "Its runs, timed or not, include those on the perfect crystal, and the semilocal search for the defect's structures."]}}